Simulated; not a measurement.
{"material": "NaSi6", "space_group": "Cmcm (63)", "method": "Plane-wave PAW DFT in our DFT code, on a perfect, fully ordered crystal, which may really be disordered, or stable only at another pressure or temperature. The main method, r²SCAN, relaxed it at 0 K within its space group, and searched its primitive cell for a lower electronic or magnetic state. Its Fermi surface is in r²SCAN, PBEsol, LAK (the meta-GGA of Lebeda, Aschebrock and Kümmel) and HSE06, all from that structure and any moments, with no further search. Spin–orbit coupling is left out unless it's named. The interpolated bands were cut into sheets at a row of energies, for a thermal mean at 295 K, and Chambers's formula was summed over the electrons' semiclassical orbits on them, without magnetic breakdown. Except in any section on phonons, the scattering isn't calculated. Every state is assumed to have either the same mean free path λ or the same relaxation time, whose size then cancels from the weak-field Hall coefficient.", "definitions": "The Hall tensor R is that of E = (R B) × J, and is negative for electrons. Its mean is a third of its trace. The Hall density is 1/|eR|, from that mean, and counts the carriers only for a single round pocket. ρλ is the resistivity times an equal path, and its mean is that of the mean conductivity. The Hall mobility is the size of the mean R over the mean resistivity, so in an anisotropic metal it mixes directions. It's left out where the anisotropy is extreme, or puts it above the mobility for every choice of axes. The ballistic conductance is per area of the named plane. x lies along a, y in the plane of a and b, and z at right angles to both.", "tests": "Our tests, as shares of a Hall tensor's largest component (or of 0.5e-10 m³/C, if that is more), for assumed scattering: in the main method, finer meshes and sheets moved about 4,000 metals' tensors at 0 K by a median 0.3%, about one in 100 by over 10%, and the worst by 56%. Our own sum over the triangles stands in for the orbits where the usual sheets failed, where ρλ differs over tenfold between directions, or where the tensors at 0 and 295 K lie very far apart. In PBEsol, VASP with BoltzTraP2 repeated 131 cells of up to 8 atoms within a median 2.5% for equal paths and 5% for equal times, though a tenth were over about 20% off, and the worst 73%. The finer settings moved the mean transverse magnetoresistance at 100 T nm by a median 0.3% of itself and up to 20%, where it's over 0.001%. HSE06's k-mesh is twice as coarse as the others', and neither it nor the phonons' meshes were tested.", "lab_check": "Our Hall coefficients missed their lab check, which was fixed beforehand for equal paths. In 15 nonmagnetic compounds at room temperature, two of them silicides and none an aluminide, the main method's differed from the measured ones by a median 59%, with one sign wrong, and 5 of 14 elements' signs were wrong too. For equal times the compounds' differed by 57%, with no sign wrong. With the phonons' own scattering they differed by 39%, with no sign wrong, in the 14 that gave a value. Most of the measurements are of films or were read off figures, and three doubtful ones were left out. Other studies of three of our worst misses, which we looked for only afterwards, differ from those used by up to tenfold and lie nearer to ours, so these figures may overstate our errors up to twofold.", "doubts": ["Some of these results are doubtful; see the notes after them."], "with_the_phonons'_scattering": "Its phonons weren't calculated, so its stability is unchecked too.", "Hall_coefficient_at_295_K_for_assumed_scattering_1e-10_m3_C": {"r²SCAN": {"equal_mean_free_paths": {"field along a": -13.4, "field along b": -4.99, "field along c": -0.063, "mean": -6.15}, "equal_relaxation_times": {"field along a": -14.1, "field along b": -3.17, "field along c": -1.49, "mean": -6.26}}, "PBEsol": {"equal_mean_free_paths": {"field along a": -13.2, "field along b": -5.23, "field along c": 0.383, "mean": -6.03}, "equal_relaxation_times": {"field along a": -13.7, "field along b": -3.28, "field along c": -1.73, "mean": -6.24}}, "LAK": {"equal_mean_free_paths": {"field along a": -13.4, "field along b": -4.99, "field along c": 0.177, "mean": -6.08}, "equal_relaxation_times": {"field along a": -14.6, "field along b": -3.02, "field along c": -0.916, "mean": -6.17}}, "HSE06": {"equal_mean_free_paths": {"field along a": -14.0, "field along b": -5.28, "field along c": 0.149, "mean": -6.39}, "equal_relaxation_times": {"field along a": -13.7, "field along b": -3.31, "field along c": -1.78, "mean": -6.27}}}, "its_mean_for_equal_paths": {"sign": "All 4 methods with a value have it negative, though they share that assumption.", "range_across_methods_1e-10_m3_C": 0.36, "as_percent_of_their_mean_size": 5.8}, "from_that_mean": {"r²SCAN": {"sign": "as of electrons", "Hall_density_1e22_per_cm3": 1.02, "Hall_density_per_atom": 0.193, "Hall_mobility_for_each_nm_of_path_cm2_V_s": 2.66}, "PBEsol": {"sign": "as of electrons", "Hall_density_1e22_per_cm3": 1.04, "Hall_density_per_atom": 0.197, "Hall_mobility_for_each_nm_of_path_cm2_V_s": 2.6}, "LAK": {"sign": "as of electrons", "Hall_density_1e22_per_cm3": 1.03, "Hall_density_per_atom": 0.196, "Hall_mobility_for_each_nm_of_path_cm2_V_s": 2.62}, "HSE06": {"sign": "as of electrons", "Hall_density_1e22_per_cm3": 0.977, "Hall_density_per_atom": 0.186, "Hall_mobility_for_each_nm_of_path_cm2_V_s": 2.71}}, "by_band_in_r²SCAN_for_equal_paths": {"about": "The bands near the Fermi level, upwards in energy, but for those with next to no part. Two that a screw axis sticks together on a face of the zone count as one.", "bands": [{"percent_of_the_conductivity": 77.5, "part_of_the_mean_Hall_coefficient_1e-10_m3_C": -3.39}, {"percent_of_the_conductivity": 22.5, "part_of_the_mean_Hall_coefficient_1e-10_m3_C": -2.76}]}, "magnetoresistance": {"about": "The rise of the resistivity in a field, in % and to no finer than 0.001, for equal paths. It depends only on the field times the path. A mean is over fields and currents along x, y and z. These values have no lab check.", "transverse_mean": {"r²SCAN": {"100 T nm": 0.9, "1000 T nm": 38.0}, "PBEsol": {"100 T nm": 0.94, "1000 T nm": 39.0}, "LAK": {"100 T nm": 0.86, "1000 T nm": 38.0}, "HSE06": {"100 T nm": 0.84, "1000 T nm": 38.0}}, "longitudinal_mean": {"r²SCAN": {"100 T nm": 0.48, "1000 T nm": 21.0}, "PBEsol": {"100 T nm": 0.49, "1000 T nm": 21.0}, "LAK": {"100 T nm": 0.47, "1000 T nm": 20.0}, "HSE06": {"100 T nm": 0.46, "1000 T nm": 21.0}}, "in_r²SCAN_at_100_T_nm": {"field along x": {"current along x": 0.15, "current along y": 1.4, "current along z": 0.34}, "field along y": {"current along x": 0.43, "current along y": 1.1, "current along z": 0.77}, "field along z": {"current along x": 0.42, "current along y": 2.1, "current along z": 0.17}}}, "Fermi_surface": {"r²SCAN": {"rho_lambda_1e-16_ohm_m2": {"along a": 13.0, "along b": 59.1, "along c": 27.8, "mean": 23.1}, "mean_speed_1e5_m_s": 7.44, "ballistic_conductance_1e15_S_m2": {"(001)": 0.276, "(100)": 0.453, "(010)": 0.17, "(110)": 0.432, "(101)": 0.444, "(011)": 0.212, "(111)": 0.424}}, "PBEsol": {"rho_lambda_1e-16_ohm_m2": {"along a": 13.2, "along b": 58.3, "along c": 27.3, "mean": 23.1}, "mean_speed_1e5_m_s": 7.25, "ballistic_conductance_1e15_S_m2": {"(001)": 0.279, "(100)": 0.449, "(010)": 0.172, "(110)": 0.428, "(101)": 0.44, "(011)": 0.214, "(111)": 0.421}}, "LAK": {"rho_lambda_1e-16_ohm_m2": {"along a": 13.1, "along b": 58.8, "along c": 27.9, "mean": 23.2}, "mean_speed_1e5_m_s": 7.25, "ballistic_conductance_1e15_S_m2": {"(001)": 0.277, "(100)": 0.451, "(010)": 0.169, "(110)": 0.43, "(101)": 0.442, "(011)": 0.211, "(111)": 0.422}}, "HSE06": {"rho_lambda_1e-16_ohm_m2": {"along a": 13.3, "along b": 61.3, "along c": 28.0, "mean": 23.6}, "mean_speed_1e5_m_s": 8.2, "ballistic_conductance_1e15_S_m2": {"(001)": 0.273, "(100)": 0.444, "(010)": 0.164, "(110)": 0.423, "(101)": 0.435, "(011)": 0.207, "(111)": 0.416}}}, "at_0_K": {"Hall_coefficient_1e-10_m3_C": {"r²SCAN": {"equal_mean_free_paths": {"field along a": -13.2, "field along b": -4.78, "field along c": -0.226, "mean": -6.06}, "equal_relaxation_times": {"field along a": -14.2, "field along b": -3.2, "field along c": -1.54, "mean": -6.31}}}, "largest_change_of_a_component_with_finer_meshes_and_sheets_in_r²SCAN": {"equal_mean_free_paths": {"1e-10_m3_C": 0.014, "percent_of_the_largest_component": 0.1}, "equal_relaxation_times": {"1e-10_m3_C": 0.025, "percent_of_the_largest_component": 0.2}}}, "copper_calculated_likewise": {"Hall_coefficient_at_295_K_1e-10_m3_C": {"with_the_phonons'_scattering": {"r²SCAN": -0.399, "PBEsol": -0.389, "RPBE": -0.477}, "equal_mean_free_paths": {"r²SCAN": -0.357, "PBEsol": -0.358, "LAK": -0.35, "HSE06": -0.375}, "equal_relaxation_times": {"r²SCAN": -0.452, "PBEsol": -0.453, "LAK": -0.444, "HSE06": -0.472}}, "transverse_magnetoresistance_at_100_T_nm_percent": {"r²SCAN": 0.027, "PBEsol": 0.027, "LAK": 0.027, "HSE06": 0.028}}, "structure_in_r²SCAN": {"conventional_cell": {"lengths_A": [4.0674, 10.6119, 12.3564], "angles_deg": [90.0, 90.0, 90.0]}, "primitive_vectors_A": [[2.0337, -5.3059, 0.0], [2.0337, 5.3059, 0.0], [0.0, 0.0, 12.3564]], "fractional_sites": [["Na", 0.7886, 0.2114, 0.25], ["Na", 0.2114, 0.7886, 0.75], ["Si", 0.9322, 0.0678, 0.6543], ["Si", 0.0678, 0.9322, 0.1543], ["Si", 0.9322, 0.0678, 0.8457], ["Si", 0.0678, 0.9322, 0.3457], ["Si", 0.744, 0.256, 0.5497], ["Si", 0.256, 0.744, 0.0497], ["Si", 0.744, 0.256, 0.9503], ["Si", 0.256, 0.744, 0.4503], ["Si", 0.5272, 0.4728, 0.5941], ["Si", 0.4728, 0.5272, 0.0941], ["Si", 0.5272, 0.4728, 0.9059], ["Si", 0.4728, 0.5272, 0.4059]]}, "notes_on_the_results": {"doubts": ["In HSE06 the program warned of a possible lower state, with a gap or unpaired spins, though true metals can get that warning too. None was searched for.", "In r²SCAN its ρλ differs 4.5-fold between directions, so a polycrystal's Hall coefficient can lie far from this mean."]}, "run_times": ["r²SCAN relaxation of the crystal, with a search for lower electronic states, in our DFT code (14 atoms): 222 s on 32 vCPUs (AMD EPYC 9755).", "r²SCAN Fermi sheets at 295 K, with their orbits in a magnetic field, in our DFT code (14 atoms): 90 s on 16 vCPUs (AMD EPYC).", "r²SCAN Fermi sheets at 0 K, with their orbits in a magnetic field, in our DFT code, 2 runs (14 atoms): 26 to 37 s each on 16 vCPUs (AMD EPYC).", "PBEsol Fermi sheets at 295 K, with their orbits in a magnetic field, in our DFT code (14 atoms): 94 s on 16 vCPUs (Intel Xeon).", "LAK Fermi sheets at 295 K, with their orbits in a magnetic field, in our DFT code (14 atoms): 90 s on 16 vCPUs (Intel Xeon).", "HSE06 Fermi sheets at 295 K, with their orbits in a magnetic field, in our DFT code (14 atoms): 99 s on 16 vCPUs (AMD EPYC)."]}